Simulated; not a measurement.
{"formula": "Mg3BN3", "space_group": "P6_3/m", "property": "band gap under pressure", "method": {"name": "r²SCAN, from cells of slightly less and more volume with the shape and atoms relaxed, at 0 K", "program": "dft", "known_error": "In our tests of r²SCAN on nine mostly stiff crystals without moments, the gap's dE/d ln V was on average 1.0 eV from the measured one and its dE/dP 7 meV per GPa, though a soft crystal's error per GPa can be many times that."}, "notes": ["The remaining notes are on the crystal's structure and ground state.", "The gap in r²SCAN is typically 20 to 30% too narrow, by our tests."], "structure": {"cell": {"a": 6.036, "c": 4.474}, "sites": [["Mg", "6h", 0.3537, 0.0777, 0.25], ["B", "2c", "1/3", "2/3", 0.25], ["N", "6h", 0.0981, 0.6915, 0.25]], "relaxed_in": "r²SCAN", "starting_structure": "a calculated one from the Alexandria database"}, "values": {"gap_slope_with_pressure_meV_per_GPa": 35.5, "gap_slope_with_log_volume_eV": -4.98, "least_direct_gap_slope_with_log_volume_eV": -4.63, "hydrostatic_bulk_modulus_GPa": 140}, "ground_state": {"method": "r²SCAN", "program": "dft", "energy_above_hull_meV_per_atom": 40, "band_gap_eV": 2.59, "magnetic_order": "none"}, "notes_on_the_results": {"notes": ["With 2% less and more volume (steps of 0.02 in ln V), and the shape and atoms relaxed, the pressure changes by +2.93 and −2.68 GPa, which is a bulk modulus of 140 GPa. Each 1% of volume changes a by 0.28% and c by 0.45%.", "The r²SCAN gap changes by +100 meV when squeezed and by −99 meV when stretched, so dE/d ln V is −4.98 eV and dE/dP is 35.5 meV per GPa.", "The least direct gap changes by +93 meV when squeezed and by −92 meV when stretched, so its dE/d ln V is −4.63 eV and its dE/dP is 33.0 meV per GPa.", "The remaining notes are on the crystal's structure and ground state.", "Another structure of this formula, a measured one (COD 1511235) in space group P6_3/mmc, lies 24 meV per atom below the crystal."]}, "run_times": {"this_property": ["r²SCAN relaxation in a fixed cell, 5 runs (14 atoms, 324 k-points): from 5 s (1 step) to 10 s (4 steps) on 16 vCPUs (AMD EPYC), summing to 37 s.", "r²SCAN single point with band energies, 3 runs (14 atoms, 80 k-points, bands at 54 k-points): 9 to 10 s each on 4 vCPUs (AMD EPYC), summing to 29 s.", "Together these used 12 vCPU-minutes."]}}